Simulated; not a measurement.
{"formula": "Nd(NH2SO3)3·2H2O", "space_group": "P-1", "property": "effective masses", "method": {"name": "r²SCAN+rVV10 without spin–orbit coupling or phonons, as the bare bands' conductivity masses, averaged over each edge's carriers at 300 K", "program": "Our DFT code and BoltzTraP2 26.3.1"}, "notes": ["A carrier's mass is the harmonic mean over directions.", "The distance to the next band is the least at one k-point, among the states within 0.1 eV of the edge.", "A density-of-states mass gives the effective density of states at 300 K, and can lie under the conductivity mass where a band isn't parabolic.", "Real 4f levels, which are left out, can lie within the gap, and then take the place of a band edge.", "Values are capped at 50 mₑ. A heavier mass is only rough, and the interpolation's noise can make it far too light.", "Coordinates of k are in the reciprocal axes of the conventional cell.", "The remaining notes are on the crystal's structure and ground state.", "Nd is calculated as trivalent, with its 4f electrons held in the core, so their moment and levels are left out. Its PAW file is pslibrary's, regenerated with an added f projector that was set by agreement with VASP.", "The gap in r²SCAN+rVV10 is usually too narrow, but the 4f levels that are left out, above all Pr's and Tb's, can really lie inside a wide gap, and make the real one narrower still."], "caution": "Some of these results are doubtful; see the notes after them.", "values": {"electron_mass_mₑ": 2.6, "electron_masses_by_direction_mₑ": {"at 19° from a": 2.2, "at 13° from the normal to the ac plane": 2.4, "at 23° from the normal to the ab plane": 3.5}, "electron_mass_within_layers_mₑ": 2.7, "electron_density_of_states_mass_mₑ": 1.6, "effective_density_of_conduction_states_at_300_K_per_cm3": 5e+19, "conduction_bottom_at": "Γ", "distance_to_the_next_conduction_band_eV": 0.04, "hole_mass_mₑ": 21, "hole_masses_by_direction_mₑ": {"along b": 9.8, "at 19° from a": 41, "at 19° from the normal to the ab plane": "over 50"}, "hole_mass_within_layers_mₑ": 33, "hole_density_of_states_mass_mₑ": 13, "effective_density_of_valence_states_at_300_K_per_cm3": 1.2e+21, "valence_top_at": "zone-boundary point k = (0, 0.5, 0)", "distance_to_the_next_valence_band_eV": 0.01}, "structure": {"cell": {"a": 7.772, "b": 8.958, "c": 9.172, "alpha": 118, "beta": 94.42, "gamma": 92.16}, "sites": [["Nd", "2i", 0.2227, 0.3763, 0.2147], ["N", "2i", 0.2183, 0.9113, 0.2529], ["N", "2i", 0.2344, 0.3275, 0.6945], ["N", "2i", 0.3211, 0.8669, 0.736], ["H", "2i", 0.1232, 0.9742, 0.3239], ["H", "2i", 0.1341, 0.2396, 0.6236], ["H", "2i", 0.193, 0.4462, 0.7517], ["H", "2i", 0.2823, 0.019, 0.1362], ["H", "2i", 0.3054, 0.0197, 0.964], ["H", "2i", 0.3185, 0.8987, 0.3245], ["H", "2i", 0.3309, 0.3226, 0.8777], ["H", "2i", 0.3871, 0.7847, 0.7624], ["H", "2i", 0.3946, 0.9032, 0.6686], ["H", "2i", 0.5098, 0.3454, 0.9878], ["S", "2i", 0.1364, 0.768, 0.6215], ["S", "2i", 0.1379, 0.7236, 0.1049], ["S", "2i", 0.3944, 0.3223, 0.5847], ["O", "2i", 0.0299, 0.2431, 0.9519], ["O", "2i", 0.0356, 0.7433, 0.738], ["O", "2i", 0.0665, 0.8824, 0.5654], ["O", "2i", 0.1177, 0.6075, 0.1757], ["O", "2i", 0.1709, 0.6039, 0.4859], ["O", "2i", 0.2608, 0.6694, 0.9817], ["O", "2i", 0.3119, 0.0906, 0.0849], ["O", "2i", 0.3226, 0.2866, 0.4183], ["O", "2i", 0.3842, 0.3407, 0.9864], ["O", "2i", 0.4975, 0.1881, 0.5778], ["O", "2i", 0.4833, 0.4931, 0.6796]], "relaxed_in": "r²SCAN+rVV10", "starting_structure": "a calculated one from the Materials Project"}, "ground_state": {"method": "r²SCAN+rVV10", "program": "our DFT code", "energy_above_hull_meV_per_atom": 87, "magnetic_order_without_4f_moments": "none"}, "notes_on_the_results": {"notes": ["Holes, whose edge lies at the zone-boundary point k = (0, 0.5, 0): 9.78 mₑ along b, 41.4 at 19° from a and 64 at 19° from the normal to the ab plane, with a harmonic mean of 21.1. Within the layers the mass runs from 27.1 mₑ along c to 43.1 at 5° from the normal to the bc plane, with a harmonic mean of 33.3. Their density-of-states mass, with all bands and valleys, is 13.5 mₑ. At the edge's own wavevector, the next band lies 0.10 eV lower. Among the states within 0.1 eV of the edge, that vertical distance falls to about 0.01 eV."], "on_the_method": {"known_error": "We have no test on bands as narrow as its holes', whose masses depend strongly on the functional, and whose real carriers often hop as small polarons."}}, "run_times": {"this_property": ["Our DFT code, r²SCAN+rVV10 single point with band energies, 5 runs (56 atoms, 3×3×3 k-mesh): from 25 s (bands at 61 k-points) to 62 s (bands at 320 k-points) on 16 vCPUs (AMD EPYC), summing to 3.6 min.", "BoltzTraP2, band interpolation and Boltzmann transport (56 atoms, 14 bands, 321 irreducible k-points): 6 s on 4 vCPUs (Intel Xeon).", "Together these used 59 vCPU-minutes."]}}